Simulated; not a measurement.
{"formula": "Rb4K3F8", "space_group": "C2/m", "property": "relaxed structure and formation energy", "method": {"name": "r²SCAN", "program": "dft", "known_error": "On oxides and halides in our tests, it missed measured formation enthalpies by 0.07 eV per atom and volumes by 1% on average. Its competing phases and elements may have used any of our builds. Put on one zero, their energies agreed within 0.13 meV per atom in nine of ten, but about one magnetic run in fifty ended in another state."}, "notes": ["A learned potential took the relaxation's first steps, and DFT finished it. No distortion of lower symmetry was looked for, except any that an order of spins or orbitals brings, so the crystal may be unstable against one.", "The hull is built from a list of measured and predicted phases of these elements, in the same method. Most of those were relaxed by a learned potential and then loosely by DFT, which in a few left the potential's cell as it was.", "The states at the Fermi level are averaged over about 0.1 eV.", "A label such as Rb1 counts that element's sites, in the structure's order.", "The formation energy is relative to bcc Rb, bcc K and F₂ molecules.", "Our list of phases has no other structure of this formula, so none was compared.", "r²SCAN can give a metal moments that are too large, or that the real one lacks, and can choose the wrong order."], "caution": "Some of these results are doubtful; see the notes after them.", "structure": {"cell": {"a": 11.047, "b": 11.068, "c": 7.763, "beta": 134.59}, "sites": [["Rb", "2a", 0, 0, 0], ["Rb", "2d", 0, 0.5, 0.5], ["Rb", "4e", 0.25, 0.25, 0], ["K", "2b", 0, 0.5, 0], ["K", "4f", 0.25, 0.25, 0.5], ["F", "4g", 0, 0.2547, 0], ["F", "4h", 0, 0.2623, 0.5], ["F", "4i", 0.2666, 0, 0.5107], ["F", "4i", 0.2688, 0, 0.0254]], "relaxed_in": "r²SCAN", "before_relaxation": {"source": "a calculated one from the Alexandria database", "space_group": "C2/m", "cell": {"a": 11.193, "b": 11.276, "c": 7.895, "beta": 134.46}, "sites": [["Rb", "2a", 0, 0, 0], ["Rb", "2d", 0, 0.5, 0.5], ["Rb", "4e", 0.25, 0.25, 0], ["K", "2b", 0, 0.5, 0], ["K", "4f", 0.25, 0.25, 0.5], ["F", "4g", 0, 0.254, 0], ["F", "4h", 0, 0.2632, 0.5], ["F", "4i", 0.267, 0, 0.5098], ["F", "4i", 0.2703, 0, 0.0294]]}}, "values": {"formation_energy_eV_per_atom": -2.645, "energy_above_hull_meV_per_atom": 83, "cohesive_energy_eV_per_atom": 3.48, "band_gap_eV": 0.0, "states_at_fermi_level_per_eV_per_atom": 1.0, "unenhanced_sommerfeld_coefficient_mJ_per_K2_per_mol_of_atoms": 2.36, "density_g_per_cm3": 3.0, "volume_Å3_per_atom": 22.54, "magnetic_order": "ferromagnetic", "kind_of_order_is_decided_in_this_method": false, "net_moment_μB_per_formula_unit": 0.91, "dimensions_of_bonding": 3, "is_polar": false, "nearest_neighbours_Å": {"Rb–F": 2.62, "K–F": 2.7}, "neighbours": {"Rb1": "6 F (2 at 2.82 and 4 at 2.83 Å) [RbF₆ octahedron, angles 84 to 96°]", "Rb2": "6 F (2 at 2.62, 2 at 2.63 and 2 at 2.64 Å) [RbF₆ octahedron]", "Rb3": "6 F (2 at 2.76 and 4 at 2.77 Å) [RbF₆ octahedron, angles 84 to 96°]", "K1": "6 F (2 at 2.70 and 4 at 2.71 Å) [KF₆ octahedron, angles 85 to 95°]", "K2": "6 F at 2.77 Å [KF₆ octahedron, angles 85 to 95°]", "F1": "3 K (1 at 2.71 and 2 at 2.77 Å) and 3 Rb (2 at 2.76 and 1 at 2.82 Å)", "F2": "3 Rb (1 at 2.63 and 2 at 2.77 Å) and 2 K at 2.77 Å", "F3": "2 Rb at 2.64 and 2.83 Å and 3 K (1 at 2.71 and 2 at 2.77 Å)", "F4": "4 Rb (1 at 2.62, 2 at 2.77 and 1 at 2.83 Å) and 1 K at 2.70 Å"}, "shortest_distances_of_other_pairs_Å": {"Rb–K": 3.88, "Rb–Rb": 3.91, "K–K": 3.91}, "lowest_mixture_of_other_formulas": [{"formula": "KF", "space_group": "Fm-3m", "share_of_atoms": 0.4, "formation_energy_eV_per_atom": -2.929, "structure_is_from": "the Materials Project"}, {"formula": "RbF", "space_group": "Fm-3m", "share_of_atoms": 0.4, "formation_energy_eV_per_atom": -2.87, "structure_is_from": "the Materials Project"}, {"formula": "RbF2", "space_group": "I4/mmm", "share_of_atoms": 0.2, "formation_energy_eV_per_atom": -2.038, "structure_is_from": "Alexandria"}], "energy_above_that_mixture_meV_per_atom": 83}, "notes_on_the_results": {"notes": ["The relaxed crystal is itself among the listed phases, one from Alexandria.", "The magnetic order is undecided, since the lowest states are too close to rank with confidence.", "The crystal's carriers and moments are those of holes in its anions' p bands. A functional without exact exchange spreads such holes too far, and so can a hybrid on the same symmetric structure. A real crystal would probably trap them, on single anions or in bonds between two, and not be a magnetic metal."]}, "run_times": {"relaxation_and_ground_state": ["The learned potential PET-MAD, first guess at the structure, which DFT may not use (15 atoms): 17 s on 4 vCPUs (Intel Xeon).", "r²SCAN single point, 2 runs (15 atoms): 17 s (60 k-points, light settings) and 22 s (3×3×3 k-mesh, spin-polarised) on 4 vCPUs (Intel Xeon).", "r²SCAN single point, 46 runs (spin-polarised): from 8 s (15 atoms, 60 k-points, light settings) to 4.9 min (30 atoms, 180 k-points) on 16 vCPUs, summing to 28 min.", "r²SCAN relaxation (15 atoms, 5×5×5 k-mesh, spin-polarised, 4 steps): 29 s on 16 vCPUs (Intel Xeon).", "r²SCAN single point with band energies, 2 runs (15 atoms, 360 k-points, spin-polarised): 46 s (bands at 168 k-points) and 60 s (bands at 5 k-points) on 16 vCPUs.", "Together these used 8.0 vCPU-hours."]}}